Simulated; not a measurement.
{"formula": "Co4Ir5", "space_group": "I4/mmm", "property": "magnetic ground state among collinear orders", "method": {"name": "r²SCAN", "program": "dft", "known_error": "On metals of V to Ni other than oxides and halides in our tests, it told rightly whether a magnet has a net moment or is an antiferromagnet in 82 of 96, made strong magnets' net moments 14% too large on average, and gave moments to 13 of 22 that have no magnetic order. Its competing phases and elements may have used any of our builds. Put on one zero, their energies agreed within 0.13 meV per atom in nine of ten, but about one magnetic run in fifty ended in another state."}, "notes": ["The moments are spins alone, and a site's is that within a sphere whose radius is about 0.4 of its atom's shortest bond.", "A label such as Ir2 counts that element's sites, in the structure's order.", "The values with spin–orbit coupling rest on a further run, with no atom moved and the spins started along c. All the others leave it out.", "r²SCAN puts the magnetic metals Cr, Fe and Co too low in energy beside many of their compounds, so one that has been made can seem unstable, most of all where that element is among its competing phases.", "Plain r²SCAN's moments in the antiferromagnetic metals that we tested were about right where the measured ones are large, but 1 to 2 μB too high where those are about 2 μB or less. Plain r²SCAN also gives moments, small or large, to many metals that have no magnetic order."], "caution": "Some of these results are doubtful; see the notes after them.", "structure": {"cell": {"a": 7.874, "c": 3.767}, "sites": [["Co", "8i", 0.3354, 0, 0], ["Ir", "2a", 0, 0, 0], ["Ir", "8h", 0.3317, 0.3317, 0]], "relaxed_in": "r²SCAN", "starting_structure": "a calculated one from the Alexandria database"}, "values": {"magnetic_order": "antiferromagnetic", "kind_of_order_is_decided_in_this_method": true, "net_moment_μB_per_formula_unit": 0.0, "site_moments_μB": {"Co": [1.97, -1.97], "Ir2": [0.35, -0.35, 0.0]}, "with_spin_orbit": {"sizes_of_spin_moments_μB": {"Co": 1.96, "Ir": {"from": 0.0, "to": 0.31}}}, "without_it_on_the_same_k_points": {"sizes_of_spin_moments_μB": {"Co": 1.98, "Ir": {"from": 0.0, "to": 0.36}}}, "list_of_orders": [{"order": "the ground state's order (spins opposed in none of the Co–Co pairs at 2.48 Å, none at 2.58 Å, none at 3.78 Å and half at 3.80 Å)", "energy_meV_per_magnetic_atom": -2.9}, {"order": "parallel spins", "energy_meV_per_magnetic_atom": 0}, {"order": "spins opposed in none of the Co–Co pairs at 2.48 Å, none at 2.58 Å, none at 3.78 Å and all at 3.80 Å", "energy_meV_per_magnetic_atom": 10.0}, {"order": "spins opposed in none of the Co–Co pairs at 2.48 Å, half at 2.58 Å, all at 3.78 Å and none at 3.80 Å", "energy_meV_per_magnetic_atom": 45}, {"order": "spins opposed in all of the Co–Co pairs at 2.48 Å, half at 2.58 Å, none at 3.78 Å and all at 3.80 Å", "energy_meV_per_magnetic_atom": 104}]}, "ground_state": {"method": "r²SCAN", "program": "dft", "energy_above_hull_meV_per_atom": 86}, "notes_on_the_results": {"notes": ["By their coarse meshes of k-points, the list's energies can be several meV off.", "Spins are parallel out to 2.63 Å, and opposed in half of the Co–Co pairs at 3.73 Å and in none at 3.77 Å. The spins form (110) layers 1.8 to 3.7 Å apart, two up and two down.", "This is the lowest state found from 15 collinear starts. The list's distances and energies, per Co, are from rougher runs with fewer k-points, on the structure relaxed from parallel spins. With the two compared states relaxed and with the full k-points, this state lies 17.9 meV per Co below parallel spins. The list leaves out further states, from +78 up.", "In its magnetic order, a distortion strains the crystal by up to 0.5% and shifts atoms by up to 0.04 Å, which is averaged out in the structure that is given."]}}